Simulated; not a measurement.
{"material": "TaB", "structure_type": "space group Cmcm", "space_group": "Cmcm (63)", "method": "Plane-wave PAW DFT, on a perfect, fully ordered crystal. r²SCAN, PBEsol and RPBE each relaxed it at 0 K within its space group, and searched its primitive cell for a lower electronic or magnetic state. Each keeps its own lattice. The main method is r²SCAN, whose lattice and moments any further method takes, with no such search. Spin–orbit coupling is left out unless it's named. The linearised Boltzmann equation was solved with harmonic phonons and their couplings from density-functional perturbation theory. It leaves out thermal expansion, anharmonicity, defects, and scattering by other electrons or by spins. A mean resistivity is that of the mean conductivity. A mean free path is the Fermi surface's ρλ over the resistivity, unless it's weighted by the current.", "lab_check": "This method missed its lab check. At room temperature the main method differed from the measured phonon-limited resistivities of 10 compounds by a factor of 1.6 on average (7 too low). Studies of one compound can differ by 70%. It differed from 16 less certain values, most of which include defects' resistance, by a factor of 1.9 on average (15 too low).", "conventional_cell_by_method": {"r²SCAN": {"a_A": 3.2774, "b_A": 8.6827, "c_A": 3.1545}, "PBEsol": {"a_A": 3.2642, "b_A": 8.6468, "c_A": 3.1444}, "RPBE": {"a_A": 3.3084, "b_A": 8.7592, "c_A": 3.1794}}, "primitive_cell_in_r²SCAN": {"vectors_A": [[1.6387, -4.3414, 0.0], [1.6387, 4.3414, 0.0], [0.0, 0.0, 3.1545]], "fractional_sites": [["Ta", 0.8546, 0.1454, 0.25], ["Ta", 0.1454, 0.8546, 0.75], ["B", 0.56, 0.44, 0.25], ["B", 0.44, 0.56, 0.75]]}, "by_method": {"r²SCAN": {"resistivity_uohm_cm": {"295 K": {"along a": 11.5, "along b": 8.05, "along c": 7.72, "mean": 8.81}, "373 K": {"along a": 15.7, "along b": 10.9, "along c": 10.5, "mean": 12.0}, "673 K": {"along a": 30.7, "along b": 21.5, "along c": 20.6, "mean": 23.5}}, "at_295_K": {"mean_free_path_nm": {"along a": 16.6, "along b": 16.1, "along c": 16.7}, "current_weighted_mean_free_path_nm": {"along a": 18.2, "along b": 17.6, "along c": 18.1}}, "on_the_0_K_Fermi_surface": {"electron_phonon_coupling": 0.253, "transport_coupling": {"along a": 0.246, "along b": 0.254, "along c": 0.247}, "log_mean_phonon_meV": 29.2, "squared_plasma_energy_eV2": {"along a": 19.7, "along b": 29.7, "along c": 30.1}}}, "PBEsol": {"resistivity_uohm_cm": {"295 K": {"along a": 10.8, "along b": 7.63, "along c": 7.29, "mean": 8.32}, "373 K": {"along a": 14.7, "along b": 10.3, "along c": 9.89, "mean": 11.3}, "673 K": {"along a": 28.9, "along b": 20.4, "along c": 19.4, "mean": 22.2}}, "at_295_K": {"mean_free_path_nm": {"along a": 17.1, "along b": 16.6, "along c": 17.3}, "current_weighted_mean_free_path_nm": {"along a": 18.8, "along b": 18.1, "along c": 18.6}}, "on_the_0_K_Fermi_surface": {"electron_phonon_coupling": 0.236, "transport_coupling": {"along a": 0.23, "along b": 0.237, "along c": 0.23}, "log_mean_phonon_meV": 29.3, "squared_plasma_energy_eV2": {"along a": 19.7, "along b": 29.3, "along c": 29.8}}}, "RPBE": {"resistivity_uohm_cm": {"295 K": {"along a": 12.4, "along b": 8.67, "along c": 8.28, "mean": 9.47}, "373 K": {"along a": 16.8, "along b": 11.7, "along c": 11.2, "mean": 12.8}, "673 K": {"along a": 32.7, "along b": 22.9, "along c": 21.8, "mean": 25.0}}, "at_295_K": {"mean_free_path_nm": {"along a": 15.6, "along b": 15.1, "along c": 15.7}, "current_weighted_mean_free_path_nm": {"along a": 17.1, "along b": 16.5, "along c": 17.0}}, "on_the_0_K_Fermi_surface": {"electron_phonon_coupling": 0.248, "transport_coupling": {"along a": 0.241, "along b": 0.249, "along c": 0.241}, "log_mean_phonon_meV": 28.0, "squared_plasma_energy_eV2": {"along a": 18.3, "along b": 27.5, "along c": 27.9}}}, "r²SCAN with spin–orbit coupling": {"resistivity_uohm_cm": {"295 K": {"along a": 14.3, "along b": 9.67, "along c": 9.69, "mean": 10.8}, "373 K": {"along a": 19.4, "along b": 13.2, "along c": 13.2, "mean": 14.8}, "673 K": {"along a": 38.2, "along b": 26.0, "along c": 26.2, "mean": 29.2}}, "at_295_K": {"mean_free_path_nm": {"along a": 15.5, "along b": 15.7, "along c": 15.3}, "current_weighted_mean_free_path_nm": {"along a": 17.2, "along b": 17.2, "along c": 16.8}}, "on_the_0_K_Fermi_surface": {"electron_phonon_coupling": 0.24, "transport_coupling": {"along a": 0.235, "along b": 0.24, "along c": 0.237}, "log_mean_phonon_meV": 29.6, "squared_plasma_energy_eV2": {"along a": 15.6, "along b": 23.7, "along c": 23.4}}}}, "mean_resistivity_at_295_K": {"range_across_methods_as_percent_of_their_mean": 27.0, "over_copper's_in_the_same_functional": {"r²SCAN": 5.31, "PBEsol": 5.13, "RPBE": 5.08, "r²SCAN with spin–orbit coupling": 6.54}}, "convergence_in_r²SCAN_at_295_K": {"meshes": {"electrons": [20, 20, 20], "phonons": [5, 5, 4], "scattering": [20, 20, 20]}, "compared_with": "only a scattering mesh of half the divisions", "largest_change_of_the_resistivity_along_an_axis_percent": -0.2}, "run_times": ["r²SCAN relaxation of the crystal, with a search for lower electronic states, in the DFT code (4 atoms): 129 s on 32 vCPUs (AMD EPYC 9755).", "PBEsol relaxation of the crystal, with a search for lower electronic states, in the DFT code (4 atoms): 47 s on 32 vCPUs (AMD EPYC).", "RPBE relaxation of the crystal, with a search for lower electronic states, in the DFT code (4 atoms): 280 s on 32 vCPUs (Intel Xeon).", "r²SCAN phonons and phonon-limited resistivity, in the DFT code (4 atoms): 158 s on one H100.", "PBEsol phonons and phonon-limited resistivity, in the DFT code (4 atoms): 850 s on 32 vCPUs (AMD EPYC).", "RPBE phonons and phonon-limited resistivity, in the DFT code (4 atoms): 1,277 s on 32 vCPUs (Intel Xeon).", "r²SCAN with spin–orbit coupling phonons and phonon-limited resistivity, in the DFT code, 2 runs (4 atoms): 12,963 to 26,109 s each on 32 vCPUs (Intel Xeon).", "r²SCAN phonons and phonon-limited resistivity, in the DFT code (4 atoms): 1,567 s on 32 vCPUs (AMD EPYC).", "PBEsol phonons and phonon-limited resistivity, in the DFT code (4 atoms): 86 s on one H100.", "RPBE phonons and phonon-limited resistivity, in the DFT code (4 atoms): 94 s on one H100."]}